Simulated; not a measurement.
{"material": "amorphous Hf₀.₆Zr₀.₄O₂ on monolayer MoS₂", "family": "amorphous insulators on monolayer channels", "design": {"channel": "MoS2", "host": "Hf", "guest": "Zr", "share": 0.4, "nitrogen": 0}, "what": "one periodic stack of amorphous Hf₀.₆Zr₀.₄O₂ and monolayer MoS₂, with two interfaces", "formula": "Hf21Mo12Zr14H8O74S24", "method": "A stack is periodic, with one perfect trigonal prismatic sheet of 12 formula units between the two faces of a film of the insulator. The film was melted and quenched alone by the learned potential PET-MAD, with every mass set to 25 u, and four hydrogens on each face, which extra anions balance (two H₂O in an oxide). Restraints kept it within 21 Å, the anions apart, and each hydrogen on an anion near its face. That potential, with D3's dispersion, laid the sheet on the film and set the stack's height. Then r²SCAN+rVV10 relaxed its atoms for up to about eight steps at Γ, and r²SCAN at one other k-point lined up the sheet and the film's middle by the potentials at their atoms. The insulator's edges are medians over 6 cells of the glass alone, which PET-MAD quenched and r²SCAN relaxed. They are from PBE0 with 1/ε∞ of exact exchange, in one snapshot of PET-MAD's zero-point and 300 K vibrations. The sheet is cut from the 2H crystal, as r²SCAN+rVV10 relaxes that. Its edges are the free sheet's in HSE06, each moved as spin–orbit coupling moves r²SCAN's. The code is our DFT code, but for the crystal, the spin–orbit shifts and the glass's ε∞, which are VASP's.", "check_against_measurements": {"summary": "This method failed its check, against 20 barriers for holes by photoemission on MoS₂ and WS₂ of one or more layers. A change of insulator was 1.31 eV off (root mean square), where 0.5 was allowed and predicting no change gives 1.28. The values were 1.0 eV off, and the worst, one each of TiO₂ and ZnO, 2.5 eV. Three changes of channel on silica were 0.95 eV off, against 0.57. Six conduction edges by internal photoemission were from 0.4 eV too low to 1.4 eV too high. These figures are from before hydrogen was tethered to the anions in the melt. The channel's gap, which the barrier for electrons subtracts, is unchecked, as are the density, the permittivity and the bonds.", "properties": {}}, "caveats": ["The barriers rest on the dipoles of the film's faces, which the potential and the assumed amount of hydrogen set, and the standard errors leave that out. The potential feels no long-range field, and nothing keeps a film unpolarised. So a stack's barriers are for the film's middle, between faces whose own can differ by 2 eV. An insulator that is grown on a sheet may meet it quite differently, and its screening of the sheet's gap isn't included.", "A stack has a gap if r²SCAN gives it over 0.3 eV at its one k-point. The others are averaged in, and the mean is unsound if they are the majority.", "By our own rule, a cell is partly crystallised if its cations' strongest Bragg peak is over half a perfect crystal's. Glassy ones have 0.15 to 0.4 of it, and some lie between.", "The hybrid's gaps of these glasses can miss those of real films by about 2 eV either way. Silica's is 9.9 eV against a measured 8.9 (Afanas'ev and Stesmans, 2000).", "The quick quench leaves defects in some films, such as molecules of water, or silicon with under four anions."], "against_photoemission": "This very pair wasn't compared. In the check's Hf₀.₆₄Al₀.₃₆O₁.₈₂ on multilayer MoS₂, the barrier for holes is 0.34 eV below one group's measured value. In the check's HfO₂ on multilayer MoS₂, the barrier for holes is 0.19 eV above the median of 2 series of measurements (whose values span 0.2 eV). This design may miss by another amount.", "this_stack": {"electron_barrier_ev": 2.261, "hole_barrier_ev": 1.448, "r2scan_gap_at_one_k_point_ev": 2.122}, "mean_of_all_stacks": {"electron_barrier_ev": 2.072, "hole_barrier_ev": 1.637, "percent_with_a_gap": 100.0}, "partly_crystallised": false, "strongest_bragg_peak_of_the_cations": 0.269, "closest_pair_across_without_hydrogen": {"atoms": "S–O", "angstrom": 3.03}, "hydrogens_on_no_anion": 0, "oxygens_with_two_or_more_hydrogens": 0, "quench_ps": 13.8, "structure_from_learned_potential": {"lattice_angstrom": [[11.0, 0.0, 0.0], [-5.5, 9.526, 0.0], [0.0, 0.0, 23.024]], "sites_fractional": [["Mo", 0.1698, 0.6652, 0.059], ["S", 0.8381, 0.3326, 0.9915], ["S", 0.8382, 0.332, 0.1266], ["Mo", 0.3381, 0.9993, 0.0596], ["S", 0.003, 0.6651, 0.9919], ["S", 0.0043, 0.6652, 0.1272], ["Mo", 0.1706, 0.1659, 0.0594], ["S", 0.838, 0.8312, 0.9917], ["S", 0.8379, 0.833, 0.1272], ["Mo", 0.338, 0.4987, 0.0586], ["S", 0.0048, 0.1652, 0.9911], ["S", 0.0044, 0.1655, 0.1266], ["Mo", 0.5052, 0.832, 0.0587], ["S", 0.1688, 0.4975, 0.9916], ["S", 0.1706, 0.4984, 0.1262], ["Mo", 0.5051, 0.3332, 0.0593], ["S", 0.1705, 0.9981, 0.9932], ["S", 0.1709, 0.9992, 0.127], ["Mo", 0.672, 0.6654, 0.0596], ["S", 0.3382, 0.3321, 0.9918], ["S", 0.3378, 0.3331, 0.1265], ["Mo", 0.8395, 0.9987, 0.0587], ["S", 0.5061, 0.6653, 0.9917], ["S", 0.5042, 0.6656, 0.1265], ["Mo", 0.6721, 0.1659, 0.0588], ["S", 0.3374, 0.8333, 0.9922], ["S", 0.3382, 0.8318, 0.126], ["Mo", 0.8375, 0.4985, 0.0595], ["S", 0.5044, 0.1661, 0.9918], ["S", 0.5053, 0.1667, 0.1264], ["Mo", 0.003, 0.8311, 0.0599], ["S", 0.6715, 0.499, 0.9919], ["S", 0.6715, 0.4991, 0.1271], ["Mo", 0.0033, 0.3305, 0.0589], ["S", 0.672, 0.9989, 0.9912], ["S", 0.6735, 0.999, 0.1257], ["O", 0.4386, 0.8419, 0.6297], ["O", 0.1308, 0.019, 0.7527], ["O", 0.4392, 0.9428, 0.527], ["O", 0.8006, 0.8897, 0.6921], ["Hf", 0.4527, 0.9218, 0.4038], ["Hf", 0.0429, 0.2833, 0.47], ["O", 0.4836, 0.2125, 0.7532], ["Zr", 0.9084, 0.2887, 0.7396], ["O", 0.7664, 0.2685, 0.2747], ["O", 0.1825, 0.6618, 0.6482], ["O", 0.5436, 0.8577, 0.3394], ["O", 0.1227, 0.86, 0.6415], ["O", 0.6688, 0.386, 0.3608], ["O", 0.1141, 0.502, 0.4826], ["Hf", 0.813, 0.5848, 0.3644], ["Zr", 0.5381, 0.4285, 0.7776], ["O", 0.0657, 0.0416, 0.3976], ["O", 0.1635, 0.3391, 0.8582], ["O", 0.2579, 0.7691, 0.256], ["O", 0.3195, 0.3291, 0.7445], ["O", 0.7387, 0.8026, 0.5181], ["Zr", 0.937, 0.9105, 0.4746], ["O", 0.3529, 0.2344, 0.4933], ["O", 0.0177, 0.1032, 0.5123], ["Zr", 0.6618, 0.9607, 0.6682], ["O", 0.9554, 0.4097, 0.8197], ["Zr", 0.1718, 0.877, 0.7997], ["O", 0.23, 0.5654, 0.7661], ["Zr", 0.4639, 0.4047, 0.4266], ["O", 0.3601, 0.3044, 0.6251], ["Hf", 0.2025, 0.15, 0.5587], ["O", 0.2975, 0.9428, 0.3607], ["O", 0.0162, 0.761, 0.3906], ["O", 0.8959, 0.472, 0.7194], ["O", 0.6987, 0.2004, 0.504], ["O", 0.5794, 0.6172, 0.7509], ["Hf", 0.9066, 0.5584, 0.7992], ["O", 0.8093, 0.1731, 0.6661], ["O", 0.2606, 0.7254, 0.422], ["Zr", 0.7338, 0.2863, 0.4224], ["O", 0.9171, 0.7153, 0.5007], ["Hf", 0.5154, 0.0453, 0.764], ["O", 0.1433, 0.7048, 0.5442], ["O", 0.0861, 0.6904, 0.8439], ["O", 0.5213, 0.8003, 0.4527], ["O", 0.5859, 0.7412, 0.62], ["O", 0.68, 0.6068, 0.4228], ["Hf", 0.4949, 0.2411, 0.6635], ["O", 0.4844, 0.5405, 0.4992], ["O", 0.8631, 0.7161, 0.6458], ["O", 0.0658, 0.9123, 0.2803], ["O", 0.0507, 0.2219, 0.7482], ["O", 0.6155, 0.38, 0.4806], ["Hf", 0.0032, 0.9242, 0.6848], ["O", 0.2103, 0.3563, 0.5666], ["Hf", 0.4184, 0.5054, 0.5853], ["O", 0.242, 0.3779, 0.4419], ["O", 0.7231, 0.1462, 0.7743], ["O", 0.3951, 0.3055, 0.848], ["O", 0.5344, 0.8639, 0.7379], ["Zr", 0.9313, 0.9398, 0.3294], ["O", 0.301, 0.8592, 0.7447], ["Hf", 0.3472, 0.7054, 0.7068], ["Zr", 0.1375, 0.7955, 0.3094], ["O", 0.9197, 0.4805, 0.5981], ["Hf", 0.6219, 0.748, 0.3787], ["O", 0.3367, 0.6708, 0.8843], ["Zr", 0.1691, 0.5209, 0.8459], ["O", 0.6375, 0.1016, 0.3746], ["O", 0.4392, 0.5675, 0.3864], ["Hf", 0.2841, 0.8645, 0.5932], ["O", 0.0913, 0.1055, 0.6378], ["Hf", 0.5001, 0.1691, 0.5225], ["O", 0.903, 0.2604, 0.4144], ["Hf", 0.0637, 0.6657, 0.4623], ["Hf", 0.6695, 0.6556, 0.6729], ["Hf", 0.1923, 0.3127, 0.6762], ["O", 0.7159, 0.4942, 0.8232], ["Zr", 0.2611, 0.0743, 0.4157], ["Hf", 0.118, 0.4998, 0.5794], ["Hf", 0.7903, 0.2465, 0.5872], ["O", 0.3827, 0.9971, 0.8394], ["O", 0.3461, 0.6356, 0.5468], ["O", 0.3455, 0.5325, 0.6627], ["O", 0.6158, 0.5357, 0.593], ["O", 0.8082, 0.9044, 0.4083], ["O", 0.3461, 0.0824, 0.59], ["O", 0.9647, 0.3037, 0.5462], ["O", 0.6225, 0.277, 0.5954], ["O", 0.5378, 0.0804, 0.6781], ["O", 0.526, 0.9857, 0.2393], ["O", 0.4589, 0.0968, 0.44], ["O", 0.7641, 0.7302, 0.3232], ["O", 0.1433, 0.0244, 0.858], ["O", 0.9513, 0.5902, 0.2992], ["O", 0.3584, 0.2497, 0.3734], ["O", 0.6976, 0.0198, 0.5805], ["Hf", 0.1897, 0.2085, 0.8085], ["Zr", 0.7076, 0.5971, 0.5145], ["Zr", 0.6882, 0.0667, 0.2947], ["O", 0.991, 0.7394, 0.7457], ["O", 0.6167, 0.4409, 0.6937], ["Hf", 0.9839, 0.6315, 0.6601], ["O", 0.0629, 0.3841, 0.6598], ["O", 0.8483, 0.0319, 0.2866], ["O", 0.1539, 0.9745, 0.4974], ["O", 0.8887, 0.5034, 0.4289], ["Zr", 0.5579, 0.8388, 0.5445], ["Hf", 0.3262, 0.5893, 0.4563], ["H", 0.3579, 0.8303, 0.2476], ["H", 0.7175, 0.3131, 0.2915], ["H", 0.9336, 0.51, 0.2757], ["H", 0.5148, 0.048, 0.2134], ["H", 0.3986, 0.3388, 0.8871], ["H", 0.1544, 0.0255, 0.8998], ["H", 0.3812, 0.7701, 0.8904], ["H", 0.3978, 0.0741, 0.8642]]}, "structure_after_r2scan": {"lattice_angstrom": [[11.0, 0.0, 0.0], [-5.5, 9.526, 0.0], [0.0, 0.0, 23.024]], "sites_fractional": [["Mo", 0.1881, 0.676, 0.0613], ["S", 0.855, 0.3424, 0.9938], ["S", 0.8548, 0.342, 0.1297], ["Mo", 0.3555, 0.0091, 0.062], ["S", 0.0208, 0.6755, 0.9939], ["S", 0.022, 0.6756, 0.1298], ["Mo", 0.1883, 0.1761, 0.0618], ["S", 0.8551, 0.8418, 0.9938], ["S", 0.8547, 0.8423, 0.1298], ["Mo", 0.355, 0.5097, 0.061], ["S", 0.0218, 0.1755, 0.9937], ["S", 0.0215, 0.1753, 0.1298], ["Mo", 0.522, 0.8424, 0.0611], ["S", 0.186, 0.5079, 0.9938], ["S", 0.1885, 0.5095, 0.1292], ["Mo", 0.5218, 0.343, 0.0616], ["S", 0.1885, 0.0088, 0.9949], ["S", 0.1884, 0.0091, 0.1299], ["Mo", 0.6881, 0.6757, 0.0618], ["S", 0.3551, 0.3425, 0.9938], ["S", 0.3551, 0.3435, 0.1293], ["Mo", 0.8555, 0.0089, 0.0614], ["S", 0.5223, 0.6759, 0.9933], ["S", 0.5211, 0.6758, 0.1293], ["Mo", 0.6887, 0.1755, 0.0616], ["S", 0.3551, 0.8436, 0.9938], ["S", 0.3556, 0.8419, 0.1289], ["Mo", 0.8549, 0.5089, 0.0619], ["S", 0.5218, 0.1757, 0.9939], ["S", 0.5223, 0.1765, 0.1293], ["Mo", 0.0212, 0.8418, 0.0621], ["S", 0.6885, 0.5093, 0.9938], ["S", 0.6883, 0.5092, 0.1297], ["Mo", 0.0211, 0.3416, 0.0618], ["S", 0.6891, 0.0094, 0.9934], ["S", 0.6891, 0.0086, 0.1291], ["O", 0.429, 0.8463, 0.6214], ["O", 0.1279, 0.0145, 0.751], ["O", 0.4261, 0.9313, 0.5117], ["O", 0.7987, 0.8881, 0.6914], ["Hf", 0.437, 0.9172, 0.4174], ["Hf", 0.0331, 0.2722, 0.4684], ["O", 0.4794, 0.2056, 0.752], ["Zr", 0.9091, 0.2862, 0.7357], ["O", 0.7318, 0.2585, 0.3134], ["O", 0.1758, 0.66, 0.6442], ["O", 0.5262, 0.8444, 0.3369], ["O", 0.1134, 0.8563, 0.635], ["O", 0.6329, 0.3918, 0.3668], ["O", 0.102, 0.4896, 0.481], ["Hf", 0.7996, 0.5834, 0.3643], ["Zr", 0.5383, 0.4262, 0.7767], ["O", 0.0569, 0.0378, 0.399], ["O", 0.1666, 0.3403, 0.8548], ["O", 0.2618, 0.7824, 0.2595], ["O", 0.3196, 0.3239, 0.7416], ["O", 0.733, 0.8019, 0.5189], ["Zr", 0.9297, 0.9011, 0.4735], ["O", 0.344, 0.2312, 0.4914], ["O", 0.0111, 0.0936, 0.5118], ["Zr", 0.6638, 0.963, 0.6648], ["O", 0.9601, 0.4095, 0.8149], ["Zr", 0.1743, 0.876, 0.7966], ["O", 0.2386, 0.5735, 0.7629], ["Zr", 0.4666, 0.4024, 0.4216], ["O", 0.3553, 0.2965, 0.6227], ["Hf", 0.1942, 0.1393, 0.5582], ["O", 0.2866, 0.9373, 0.3688], ["O", 0.9996, 0.7573, 0.3926], ["O", 0.8917, 0.4683, 0.7165], ["O", 0.6977, 0.2096, 0.4998], ["O", 0.577, 0.6142, 0.7516], ["Hf", 0.908, 0.5564, 0.7957], ["O", 0.8155, 0.1735, 0.6609], ["O", 0.2454, 0.711, 0.4198], ["Zr", 0.7248, 0.2727, 0.4144], ["O", 0.9078, 0.705, 0.5007], ["Hf", 0.5159, 0.0417, 0.7607], ["O", 0.133, 0.6939, 0.5399], ["O", 0.0882, 0.6878, 0.84], ["O", 0.51, 0.7828, 0.452], ["O", 0.5854, 0.7526, 0.621], ["O", 0.68, 0.6155, 0.424], ["Hf", 0.4919, 0.2384, 0.6625], ["O", 0.4743, 0.5323, 0.4963], ["O", 0.8537, 0.709, 0.6458], ["O", 0.0631, 0.9107, 0.2838], ["O", 0.0507, 0.2189, 0.7463], ["O", 0.6092, 0.3861, 0.4834], ["Hf", 0.9979, 0.9176, 0.6837], ["O", 0.2003, 0.3451, 0.5663], ["Hf", 0.4066, 0.4925, 0.5812], ["O", 0.2302, 0.3686, 0.4399], ["O", 0.7241, 0.1392, 0.7694], ["O", 0.3955, 0.3058, 0.8468], ["O", 0.531, 0.861, 0.7318], ["Zr", 0.9235, 0.9367, 0.3302], ["O", 0.3009, 0.8622, 0.7391], ["Hf", 0.3449, 0.7058, 0.6994], ["Zr", 0.1342, 0.7944, 0.3135], ["O", 0.9139, 0.4742, 0.5961], ["Hf", 0.6101, 0.7443, 0.3785], ["O", 0.3342, 0.6706, 0.8855], ["Zr", 0.1725, 0.5221, 0.8417], ["O", 0.6346, 0.0593, 0.3925], ["O", 0.4338, 0.5583, 0.3835], ["Hf", 0.2715, 0.8609, 0.5854], ["O", 0.0883, 0.1003, 0.6375], ["Hf", 0.5013, 0.1821, 0.5194], ["O", 0.8973, 0.2519, 0.4118], ["Hf", 0.0492, 0.6506, 0.4596], ["Hf", 0.6609, 0.655, 0.6725], ["Hf", 0.1898, 0.3073, 0.6742], ["O", 0.7179, 0.4906, 0.8206], ["Zr", 0.2547, 0.079, 0.4168], ["Hf", 0.1108, 0.4925, 0.5772], ["Hf", 0.7831, 0.2435, 0.5839], ["O", 0.386, 0.9847, 0.8381], ["O", 0.3357, 0.6251, 0.545], ["O", 0.3476, 0.5314, 0.6593], ["O", 0.6062, 0.5377, 0.5933], ["O", 0.8004, 0.899, 0.4075], ["O", 0.3471, 0.0788, 0.5856], ["O", 0.9586, 0.2943, 0.5457], ["O", 0.6184, 0.2793, 0.5937], ["O", 0.5448, 0.0837, 0.6754], ["O", 0.5304, 0.0124, 0.2441], ["O", 0.4656, 0.1172, 0.4351], ["O", 0.7562, 0.7282, 0.3218], ["O", 0.1516, 0.0246, 0.8563], ["O", 0.9447, 0.593, 0.2996], ["O", 0.3434, 0.2461, 0.3705], ["O", 0.6838, 0.0204, 0.5758], ["Hf", 0.1906, 0.2066, 0.806], ["Zr", 0.6988, 0.5947, 0.5149], ["Zr", 0.6701, 0.0449, 0.3066], ["O", 0.9924, 0.738, 0.7426], ["O", 0.6114, 0.4373, 0.6925], ["Hf", 0.9769, 0.6264, 0.657], ["O", 0.0663, 0.3865, 0.6599], ["O", 0.8381, 0.0301, 0.2887], ["O", 0.1484, 0.9659, 0.4988], ["O", 0.877, 0.4904, 0.4227], ["Zr", 0.5517, 0.833, 0.5431], ["Hf", 0.3151, 0.5761, 0.4541], ["H", 0.3618, 0.8448, 0.2519], ["H", 0.6688, 0.296, 0.3056], ["H", 0.9388, 0.5121, 0.2808], ["H", 0.5156, 0.0829, 0.2258], ["H", 0.3964, 0.3427, 0.8849], ["H", 0.1704, 0.0288, 0.8976], ["H", 0.3765, 0.7713, 0.8845], ["H", 0.4026, 0.057, 0.866]]}, "definitions": "The barrier for holes is the channel's valence edge less the insulator's, and that for electrons is the insulator's conduction edge less the channel's. By our own rule, the glass's valence edge passes over one filled level for every 20 anions, which in oxides usually puts it 0.2 to 0.7 eV under the highest, and with nitrogen can put it further. Its conduction edge passes over up to as many empty levels that are spread over fewer than ten atoms.", "run_times": ["r²SCAN and HSE06 on the channel in our DFT code, 2 runs (3 to 12 atoms): 8 to 30 s each on 16 vCPUs (AMD EPYC, Intel Xeon).", "melt, quench and vibrations of the glass with PET-MAD, 6 runs (99 atoms): 1,323 to 3,395 s each on 4 vCPUs (AMD EPYC, Intel Xeon).", "r²SCAN relaxation of the glass in our DFT code, 6 runs (99 atoms): 97 to 280 s each on 16 vCPUs (AMD EPYC, Intel Xeon).", "levels of the glass in our DFT code, once with HSE06 and twice with dielectric-dependent PBE0, 6 runs (99 atoms): 339 to 911 s each on 16 vCPUs (AMD EPYC, Intel Xeon).", "melt and quench of the film with PET-MAD, 16 runs (117 atoms): 685 to 2,008 s each on 4 vCPUs (AMD EPYC, Intel Xeon).", "relaxation of the sheet on the film with PET-MAD and D3, 16 runs (153 atoms): 316 to 652 s each on 4 vCPUs (AMD EPYC, Intel Xeon).", "r²SCAN+rVV10 relaxation of the stack in our DFT code, 16 runs (153 atoms): 73 to 204 s each on 16 vCPUs (AMD EPYC, Intel Xeon)."]}